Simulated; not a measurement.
{"formula": "LaCoGa4", "space_group": "Cmcm", "property": "orbital make-up of the electronic states", "method": {"name": "r²SCAN, with Löwdin's projections of the states", "program": "our DFT code", "known_error": "In our tests on 61 crystals, our DFT code and VASP agreed within 0.05 eV on a centre and 1 point on a share nine times in ten, but another choice of orbitals often changes a share by 10 to 60% of itself, and typically moves a centre by 0.1 eV, or by 0.3 for an early metal's d and 0.7 for a metal's p."}, "notes": ["Our DFT code projects the states on free atoms' orbitals, made orthogonal by Löwdin's method, and our own script averages over energy, so counts and shares are approximate.", "A shell's centre is the mean energy of the middle 80% of its filled states, over all its element's atoms, and its marks are the means around their 10% and 90% points. Its count includes its share of the bonds, so a formally empty shell has one too.", "Energies are from the Fermi level, and states are counted down to −12 eV, or −17 for La 5d, Ga 4s and Ga 4p. A shell may have gaps between its marks, so its centre is a mean and needn't be a level. Weight in a distant band can pull a mark far out, and the centre too.", "Densities of states are of both spins, and are converged to about 5%, except beside narrow peaks and in dips. Those at the Fermi level are averaged over about 0.1 eV, so beside a steep edge they take in its tail.", "The rest of the states lies in shells that aren't named, such as most elements' outer s, or in no orbital, as between the atoms. Most metals' empty p shells aren't projected on, so their neighbours' counts and shares take in part of that weight.", "The d shell of La is wide enough to take in part of the neighbours' states, so its weight in the filled states and at the Fermi level can be too high.", "The f shell of La is empty in the free atom, so its count is mixed in from other states, and its weight in the filled states and at the Fermi level depends much on the projection.", "The remaining notes are on the crystal's structure and ground state.", "r²SCAN puts the magnetic metals Cr, Fe and Co too low in energy beside many of their compounds, so one that has been made can seem unstable, most of all where that element is among its competing phases."], "structure": {"cell": {"a": 4.158, "b": 16.026, "c": 6.53}, "sites": [["La", "4c", 0, 0.3854, 0.25], ["Co", "4c", 0, 0.7241, 0.25], ["Ga", "4a", 0, 0, 0], ["Ga", "4c", 0, 0.5799, 0.25], ["Ga", "8f", 0, 0.1937, 0.055]], "relaxed_in": "r²SCAN", "starting_structure": "a calculated one from the Alexandria database"}, "values": {"filled_shells": {"La 5d": {"electrons_per_atom": 2.4, "centre_eV": -2.6, "lower_mark_eV": -6.9, "upper_mark_eV": -0.5}, "La 4f": {"electrons_per_atom": 0.2, "centre_eV": -1.58, "lower_mark_eV": -4.8, "upper_mark_eV": -0.2}, "Co 3d": {"electrons_per_atom": 8.0, "centre_eV": -1.47, "lower_mark_eV": -3.0, "upper_mark_eV": -0.6}, "Ga 4s": {"electrons_per_atom": 1.1, "centre_eV": -6.18, "lower_mark_eV": -9.3, "upper_mark_eV": -2.7}, "Ga 4p": {"electrons_per_atom": 2.0, "centre_eV": -3.29, "lower_mark_eV": -9.1, "upper_mark_eV": -0.7}}, "states_at_the_fermi_level_per_eV_per_atom": 0.37, "mean_states_per_eV_per_atom_in_ranges_from_the_fermi_level": {"−1.5 to 0 eV": 0.87, "−0.3 to 0 eV": 0.39, "0 to 0.3 eV": 0.35, "0 to 1.5 eV": 0.4}, "shares_at_the_fermi_level_percent": {"Ga 4p": 37, "Co 3d": 31, "La 5d": 16, "Ga 4s": 7, "La 4f": 4, "the rest": 4}, "states_at_the_fermi_level_per_eV_per_atom_of_its_element": {"La 5d": 0.36, "La 4f": 0.094, "Co 3d": 0.68, "Ga 4s": 0.041, "Ga 4p": 0.2}}, "ground_state": {"method": "r²SCAN", "program": "our DFT code", "energy_above_hull_meV_per_atom": 41, "magnetic_order": "none"}, "notes_on_the_results": {"notes": ["Within 1.5 eV of the Fermi level the density of states, per eV and atom and averaged over about 0.1 eV, is highest (1.46) at −1.10 eV. It stays above half of that from −2.68 to −0.53 eV, which reaches beyond those 1.5 eV. Within 1.5 eV of the Fermi level it is lowest (0.32) at +0.60 eV."]}, "run_times": {"this_property": ["Our DFT code, r²SCAN single point with density of states (12 atoms, 486 k-points, 2,560-point k-mesh for the density of states): 54 s on 16 vCPUs (AMD EPYC)."]}}